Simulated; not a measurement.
{"material": "Cu on AlGaAs₂(110)", "family": "semiconductors under one contact", "design": {"semiconductor": "AlGaAs2", "face": "(110)", "contact": "Cu"}, "name": "Cu on AlGaAs₂(110)", "semiconductor": "AlGaAs2", "semiconductor_face": "(110)", "contact": "Cu", "contact_structure": "fcc", "contact_space_group": "Fm-3m", "spin": "none, so any magnetic order is left out", "terminating_element": null, "segregated_element": null, "method": "Periodic cells of alternating semiconductor and contact, each with two interfaces and its own orientation of the contact, which takes the strain. The learned potential PET-MAD chose each cell's endings and arrangement. Our DFT code then relaxed all but the semiconductor's middle in r²SCAN (PAW, 480 eV). A barrier joins r²SCAN's Fermi level to the bulk's HSE06 band edges through the electrostatic potential in that middle, with spin–orbit coupling in the valence edge. It and the interface energy are means of the cell's two interfaces. The interface energy is against the bulk semiconductor and the strained contact, whose strain energy is the learned potential's, at the chemical potentials given, which are in the middle of any range that is left free, and against the pure element for any added atoms. That with no reservoir has each cell at the potentials that favour it least, of those that the two crystals allow with the difference between the two mixed elements held as given. A relaxation has settled once its forces are under 0.12 eV/Å and the next step promises under 0.03 eV, or once they are under 0.35 eV/Å and two steps have gained under 0.03 eV.", "check_against_measurements": {"summary": "The calculated electron barriers were compared with 84 published values, for cleanly laid metals and a few silicides on 16 semiconductors, and their difference between two semiconductors under one contact was 0.42 eV off (root mean square), or 0.38 eV without two partly finished cases. Diamond, SiC, GaN and ZnO were then set aside, as their barriers had been 0.6 to 1.2 eV off in separate checks of changing the contact, and on the other eleven it was 0.30 eV off, against 0.58 eV for predicting none, with barriers that were 0.16 eV too low on average, and nearly 0.4 eV on ZnS, ZnTe and CdTe. The difference between two contacts on one III–V crystal was worse than predicting none, and so was that between two nitrides or other such compounds on Si or Ge. On Ge, counting a later comparison, six of the seven contacts that were calculated under 0.35 eV measure 0.49 to 0.60. The ordered alloys, InAs, GaSb, AlSb, AlP, BP, BAs, BeTe, CdSe, the polar faces of CdS, compound contacts on any of these but Si and Ge, hole barriers, interface energies and the effect of changing the face are unchecked.", "properties": {"electron barrier": {"bar": "missed, with an error in a change of 0.42 eV, against a bar of 0.40 and 1.50 for predicting no change, once two partly finished cases are counted", "least_change_taken_as_resolved": "0.45 eV"}}, "failed": {"a barrier's change between two contacts on one III–V crystal": "an error in a change of 0.22 eV, against a bar of 0.40 and 0.17 for predicting no change", "a barrier's change between two nitrides or other such compounds on Si or Ge": "an error in a change of 0.36 eV, against a bar of 0.40 and 0.26 for predicting no change"}}, "notes": ["arsenic's chemical potential is against its layers as r²SCAN relaxed them, which lie much further apart than in grey arsenic", "every interface is clean and at 0 K; the search lets the outer 3 to 4 Å of each crystal mix, which for a reactive metal can take up most or all of the contact, as that may be only 11 Å thick", "the search is short and can miss the lowest arrangement, and the barriers have no image lowering or band bending", "the k-mesh is shifted to leave out the zone's centre, so states at a band's very edge aren't sampled; a negative barrier means that the Fermi level lies in the band, and its size is rough", "VASP supplied the band edges' small steps from the k-mesh to the true extrema, and the spin–orbit shift", "the two mixed elements' chemical potentials differ as the energies of formation of AlAs and GaAs do, or as nearly as the contact allows", "AlGaAs₂ is an ordered crystal, which stands for the alloy with equal parts", "a parent compound's calculated gap is 0.2 to 0.4 eV too narrow, so this crystal's is probably narrower than the real alloy's"], "electron_barrier_eV": 0.82, "hole_barrier_eV": 0.91, "hse06_band_gap_eV": 1.74, "interface_energy_J_per_m2": 1.13, "interface_energy_with_no_reservoir_J_per_m2": 1.13, "values_are": "means over the cells", "cells_without_a_result": 0, "barrier_standard_error_eV": 0.07, "barrier_standard_error_is": "from the 0.14 eV by which such a contact's cells usually scatter", "chemical_potentials_against_the_elements_eV": {"Al": -0.79, "Ga": -0.45, "As": -0.45, "Cu": 0.0}, "cells": [{"contact_face": "(111)", "contact_strains_percent": [4.1, -1.4], "area_angstrom2": 91.0, "formula": "Al28As52Cu112Ga24", "electron_barrier_eV": 0.89, "hole_barrier_eV": 0.85, "interface_energy_J_per_m2": 1.07, "k_mesh": [4, 2, 1], "largest_force_eV_per_angstrom": 0.017, "relaxation_settled": true, "thickest_mixed_layer_angstrom": 0.0, "contact_atoms": 112, "contact_atoms_over_3.6_angstrom_from_the_semiconductors": 80, "structure_from_the_learned_potential": {"lattice_angstrom": [[4.015, 5.667, 0.0], [-12.044, 5.667, 0.0], [4.903, 1.114, 40.597]], "species": ["Cu", "Cu", "Cu", "Cu", "Cu", "Cu", "Cu", "Cu", "Cu", "Cu", "Cu", "Cu", "Cu", "Cu", "Cu", "Cu", "Cu", "Cu", "Cu", "Cu", "Cu", "Cu", "Cu", "Cu", "Cu", "Cu", "Cu", "Cu", "Cu", "Cu", "Cu", "Cu", "Al", "Al", "Al", "As", "Al", "As", "As", "As", "As", "As", "As", "As", "Ga", "Ga", "Ga", "Ga", "Al", "Al", "Al", "Al", "As", "As", "As", "As", "Ga", "As", "Ga", "As", "Ga", "As", "Ga", "As", "Al", "Al", "Al", "Al", "As", "As", "As", "As", "Ga", "As", "Ga", "As", "Ga", "As", "Ga", "As", "Al", "Al", "Al", "Al", "As", "As", "As", "As", "Ga", "As", "Ga", "As", "Ga", "As", "Ga", "As", "Al", "Al", "Al", "Al", "As", "As", "As", "As", "Ga", "As", "Ga", "As", "Ga", "As", "Ga", "As", "As", "As", "As", "As", "Al", "Al", "Al", "Al", "Ga", "Ga", "Ga", "Ga", "As", "As", "As", "As", "As", "As", "As", "Al", "Al", "As", "Al", "Al", "Cu", "Cu", "Cu", "Cu", "Cu", "Cu", "Cu", "Cu", "Cu", "Cu", "Cu", "Cu", "Cu", "Cu", "Cu", "Cu", "Cu", "Cu", "Cu", "Cu", "Cu", "Cu", "Cu", "Cu", "Cu", "Cu", "Cu", "Cu", "Cu", "Cu", "Cu", "Cu", "Cu", "Cu", "Cu", "Cu", "Cu", "Cu", "Cu", "Cu", "Cu", "Cu", "Cu", "Cu", "Cu", "Cu", "Cu", "Cu", "Cu", "Cu", "Cu", "Cu", "Cu", "Cu", "Cu", "Cu", "Cu", "Cu", "Cu", "Cu", "Cu", "Cu", "Cu", "Cu", "Cu", "Cu", "Cu", "Cu", "Cu", "Cu", "Cu", "Cu", "Cu", "Cu", "Cu", "Cu", "Cu", "Cu", "Cu", "Cu"], "cartesian_positions_angstrom": [[-8.08, 8.679, -16.25], [-3.876, 7.523, -16.27], [-6.411, 6.824, -16.278], [-1.369, 8.277, -16.248], [-5.59, 9.374, -16.248], [-7.129, 4.382, -16.262], [0.384, 6.537, -16.194], [-2.848, 3.344, -16.208], [1.423, 2.34, -16.18], [-8.881, 6.205, -16.215], [2.191, 4.839, -16.164], [-0.343, 4.068, -16.164], [-1.032, 1.584, -16.151], [-7.322, 11.17, -16.168], [-4.641, 5.091, -16.197], [-2.128, 5.796, -16.166], [-5.348, 7.797, -14.322], [-9.5, 9.023, -14.248], [-2.51, 1.832, -14.221], [-2.908, 8.536, -14.261], [-8.568, 4.794, -14.234], [-4.377, 3.526, -14.22], [-6.977, 9.705, -14.205], [0.701, 5.141, -14.141], [-7.757, 7.23, -14.152], [-10.265, 6.618, -14.106], [-1.121, 6.848, -14.1], [-1.803, 4.351, -14.102], [-6.106, 5.378, -14.122], [-0.032, 2.586, -14.028], [3.309, 5.803, -14.002], [-3.61, 6.048, -14.04], [-6.07, 8.462, -12.115], [-1.775, 8.486, -12.107], [-10.214, 8.282, -12.07], [-8.195, 9.874, -12.089], [-1.994, 2.796, -12.051], [-7.941, 4.145, -12.055], [-3.868, 4.482, -12.05], [-0.02, 4.303, -12.013], [-6.052, 7.114, -10.065], [-10.052, 6.969, -10.048], [-2.014, 1.412, -10.039], [-1.934, 7.154, -10.048], [-7.993, 5.615, -10.055], [-8.08, 11.284, -10.037], [-3.986, 5.805, -9.993], [-0.001, 5.678, -9.964], [-10.042, 8.449, -8.053], [-2.013, 2.838, -8.027], [-6.032, 8.501, -8.03], [-1.981, 8.53, -8.014], [-3.996, 4.283, -8.047], [-8.055, 9.878, -8.03], [-8.026, 4.229, -8.028], [0.01, 4.211, -8.014], [-8.029, 5.667, -6.022], [-6.022, 7.089, -6.022], [-4.015, 5.667, -6.022], [-2.007, 7.089, -6.022], [4.015, 5.667, -6.022], [-10.037, 7.089, -6.022], [0.0, 5.667, -6.022], [-2.007, 1.422, -6.022], [-6.022, 8.5, -4.015], [-6.022, 2.833, -4.015], [2.007, 2.833, -4.015], [-2.007, 2.833, -4.015], [-8.029, 4.245, -4.015], [-4.015, 4.245, -4.015], [-8.029, 9.911, -4.015], [0.0, 4.245, -4.015], [-8.029, 5.667, -2.007], [-6.022, 7.089, -2.007], [-4.015, 5.667, -2.007], [-2.007, 7.089, -2.007], [4.015, 5.667, -2.007], [-10.037, 7.089, -2.007], [0.0, 5.667, -2.007], [-2.007, 1.422, -2.007], [-6.022, 8.5, 0.0], [-6.022, 2.833, 0.0], [-10.037, 8.5, 0.0], [-2.007, 2.833, 0.0], [-8.029, 4.245, 0.0], [-4.015, 4.245, 0.0], [-8.029, 9.911, 0.0], [0.0, 4.245, 0.0], [-8.029, 5.667, 2.007], [-6.022, 7.089, 2.007], [-4.015, 5.667, 2.007], [-2.007, 7.089, 2.007], [4.015, 5.667, 2.007], [-10.037, 7.089, 2.007], [0.0, 5.667, 2.007], [-2.007, 1.422, 2.007], [-6.022, 8.5, 4.015], [-6.022, 2.833, 4.015], [-10.037, 8.5, 4.015], [-2.007, 2.833, 4.015], [-8.029, 4.245, 4.015], [-4.015, 4.245, 4.015], [-8.029, 9.911, 4.015], [0.0, 4.245, 4.015], [-8.029, 5.667, 6.022], [-6.022, 7.089, 6.022], [-4.015, 5.667, 6.022], [-2.007, 7.089, 6.022], [4.015, 5.667, 6.022], [-10.037, 7.089, 6.022], [0.0, 5.667, 6.022], [-2.007, 1.422, 6.022], [0.011, 4.208, 8.017], [-8.037, 4.227, 8.03], [-3.997, 4.278, 8.038], [-8.061, 9.892, 8.041], [-1.986, 8.535, 8.003], [-6.047, 8.505, 8.025], [-2.011, 2.834, 8.031], [-10.039, 8.448, 8.059], [-4.0, 5.817, 9.959], [0.002, 5.672, 9.969], [-8.078, 11.294, 10.057], [-8.011, 5.6, 10.065], [-1.935, 7.144, 10.022], [-6.074, 7.104, 10.051], [-2.019, 1.417, 10.053], [-10.053, 6.982, 10.071], [-3.888, 4.509, 12.012], [-0.028, 4.3, 12.028], [-7.962, 4.109, 12.06], [-1.765, 8.493, 12.056], [-2.027, 2.813, 12.059], [-8.178, 9.884, 12.112], [-6.097, 8.431, 12.107], [-10.194, 8.298, 12.102], [-3.534, 6.039, 13.997], [3.363, 5.773, 14.046], [0.036, 2.563, 14.06], [-5.991, 5.388, 14.098], [-1.048, 6.818, 14.055], [-1.726, 4.34, 14.102], [-10.184, 6.608, 14.137], [-7.651, 7.233, 14.164], [0.784, 5.116, 14.143], [-4.292, 3.49, 14.165], [-6.906, 9.72, 14.232], [-8.478, 4.807, 14.247], [-2.825, 8.543, 14.218], [-2.434, 1.82, 14.229], [-9.422, 9.003, 14.288], [-5.245, 7.839, 14.291], [0.338, 1.122, 16.158], [-2.486, 7.062, 16.132], [-3.181, 4.596, 16.141], [-0.68, 5.348, 16.168], [1.862, 6.019, 16.181], [1.094, 3.59, 16.205], [-4.921, 6.369, 16.202], [-5.7, 3.921, 16.195], [-9.918, 5.063, 16.242], [-7.392, 5.735, 16.242], [-1.395, 2.884, 16.192], [-9.142, 7.5, 16.242], [-3.954, 2.11, 16.186], [-6.67, 8.233, 16.275], [-8.399, 10.008, 16.275], [-4.187, 8.921, 16.27], [-3.879, 7.422, 18.243], [-4.628, 4.925, 18.228], [-1.396, 8.104, 18.204], [-5.615, 9.238, 18.309], [-6.354, 6.743, 18.274], [-7.122, 4.257, 18.277], [-8.117, 8.522, 18.304], [-8.859, 6.046, 18.292], [2.155, 4.598, 18.275], [-10.637, 7.79, 18.244], [-7.361, 11.013, 18.287], [0.389, 6.348, 18.223], [-0.359, 3.886, 18.242], [-1.113, 1.405, 18.225], [-2.137, 5.636, 18.201], [-2.88, 3.156, 18.212], [-5.313, 7.754, 20.314], [-6.071, 5.264, 20.303], [-2.824, 8.441, 20.281], [-7.066, 9.539, 20.342], [-7.81, 7.058, 20.335], [-8.57, 4.579, 20.335], [-9.586, 8.811, 20.317], [-10.326, 6.348, 20.335], [0.69, 4.899, 20.292], [-0.056, 2.418, 20.285], [3.207, 5.621, 20.313], [-1.08, 6.651, 20.252], [-1.828, 4.175, 20.261], [-2.575, 1.702, 20.27], [-3.583, 5.947, 20.263], [-4.339, 3.459, 20.252], [-6.752, 8.072, 22.38], [-7.515, 5.601, 22.37], [-4.267, 8.773, 22.353], [-8.527, 9.825, 22.377], [-9.272, 7.373, 22.379], [-10.025, 4.897, 22.385], [0.994, 3.439, 22.342], [0.236, 0.963, 22.364], [-0.775, 5.196, 22.307], [-1.516, 2.706, 22.318], [1.736, 5.917, 22.347], [-2.545, 6.96, 22.292], [-3.28, 4.471, 22.298], [-4.046, 1.989, 22.299], [-5.02, 6.28, 22.329], [-5.771, 3.784, 22.315]]}, "structure_relaxed_in_r2scan": {"lattice_angstrom": [[4.015, 5.667, 0.0], [-12.044, 5.667, 0.0], [4.867, 1.105, 40.567]], "species": ["Cu", "Cu", "Cu", "Cu", "Cu", "Cu", "Cu", "Cu", "Cu", "Cu", "Cu", "Cu", "Cu", "Cu", "Cu", "Cu", "Cu", "Cu", "Cu", "Cu", "Cu", "Cu", "Cu", "Cu", "Cu", "Cu", "Cu", "Cu", "Cu", "Cu", "Cu", "Cu", "Al", "Al", "Al", "As", "Al", "As", "As", "As", "As", "As", "As", "As", "Ga", "Ga", "Ga", "Ga", "Al", "Al", "Al", "Al", "As", "As", "As", "As", "Ga", "As", "Ga", "As", "Ga", "As", "Ga", "As", "Al", "Al", "Al", "Al", "As", "As", "As", "As", "Ga", "As", "Ga", "As", "Ga", "As", "Ga", "As", "Al", "Al", "Al", "Al", "As", "As", "As", "As", "Ga", "As", "Ga", "As", "Ga", "As", "Ga", "As", "Al", "Al", "Al", "Al", "As", "As", "As", "As", "Ga", "As", "Ga", "As", "Ga", "As", "Ga", "As", "As", "As", "As", "As", "Al", "Al", "Al", "Al", "Ga", "Ga", "Ga", "Ga", "As", "As", "As", "As", "As", "As", "As", "Al", "Al", "As", "Al", "Al", "Cu", "Cu", "Cu", "Cu", "Cu", "Cu", "Cu", "Cu", "Cu", "Cu", "Cu", "Cu", "Cu", "Cu", "Cu", "Cu", "Cu", "Cu", "Cu", "Cu", "Cu", "Cu", "Cu", "Cu", "Cu", "Cu", "Cu", "Cu", "Cu", "Cu", "Cu", "Cu", "Cu", "Cu", "Cu", "Cu", "Cu", "Cu", "Cu", "Cu", "Cu", "Cu", "Cu", "Cu", "Cu", "Cu", "Cu", "Cu", "Cu", "Cu", "Cu", "Cu", "Cu", "Cu", "Cu", "Cu", "Cu", "Cu", "Cu", "Cu", "Cu", "Cu", "Cu", "Cu", "Cu", "Cu", "Cu", "Cu", "Cu", "Cu", "Cu", "Cu", "Cu", "Cu", "Cu", "Cu", "Cu", "Cu", "Cu", "Cu"], "cartesian_positions_angstrom": [[-8.077, 8.688, -16.23], [-3.886, 7.526, -16.264], [-6.412, 6.831, -16.255], [-1.371, 8.278, -16.24], [-5.586, 9.382, -16.229], [-7.129, 4.387, -16.238], [0.382, 6.54, -16.184], [-2.85, 3.348, -16.205], [1.418, 2.344, -16.173], [-8.871, 6.212, -16.198], [2.196, 4.845, -16.146], [-0.342, 4.075, -16.141], [-1.028, 1.596, -16.149], [-7.321, 11.178, -16.157], [-4.644, 5.089, -16.181], [-2.131, 5.798, -16.165], [-5.355, 7.808, -14.309], [-9.524, 9.014, -14.251], [-2.515, 1.828, -14.22], [-2.923, 8.526, -14.259], [-8.571, 4.809, -14.204], [-4.379, 3.52, -14.218], [-6.984, 9.723, -14.195], [0.687, 5.142, -14.123], [-7.767, 7.242, -14.13], [-10.27, 6.613, -14.096], [-1.142, 6.841, -14.098], [-1.821, 4.353, -14.11], [-6.112, 5.389, -14.12], [-0.045, 2.58, -14.024], [3.293, 5.805, -13.989], [-3.627, 6.052, -14.037], [-6.077, 8.479, -12.11], [-1.779, 8.483, -12.111], [-10.203, 8.276, -12.07], [-8.206, 9.883, -12.082], [-1.984, 2.783, -12.06], [-7.945, 4.134, -12.026], [-3.872, 4.478, -12.055], [-0.017, 4.286, -12.001], [-6.052, 7.116, -10.06], [-10.047, 6.974, -10.027], [-2.014, 1.417, -10.026], [-1.939, 7.154, -10.038], [-7.991, 5.623, -10.054], [-8.073, 11.293, -10.033], [-3.987, 5.807, -9.997], [-0.001, 5.688, -9.969], [-10.044, 8.459, -8.052], [-2.014, 2.844, -8.03], [-6.032, 8.504, -8.035], [-1.983, 8.535, -8.018], [-3.998, 4.292, -8.046], [-8.053, 9.889, -8.024], [-8.027, 4.239, -8.024], [0.009, 4.224, -8.014], [-8.029, 5.667, -6.022], [-6.022, 7.089, -6.022], [-4.015, 5.667, -6.022], [-2.007, 7.089, -6.022], [4.015, 5.667, -6.022], [-10.037, 7.089, -6.022], [0.0, 5.667, -6.022], [-2.007, 1.422, -6.022], [-6.022, 8.5, -4.015], [-6.022, 2.833, -4.015], [2.007, 2.833, -4.015], [-2.007, 2.833, -4.015], [-8.029, 4.245, -4.015], [-4.015, 4.245, -4.015], [-8.029, 9.911, -4.015], [0.0, 4.245, -4.015], [-8.029, 5.667, -2.007], [-6.022, 7.089, -2.007], [-4.015, 5.667, -2.007], [-2.007, 7.089, -2.007], [4.015, 5.667, -2.007], [-10.037, 7.089, -2.007], [0.0, 5.667, -2.007], [-2.007, 1.422, -2.007], [-6.022, 8.5, 0.0], [-6.022, 2.833, 0.0], [-10.037, 8.5, 0.0], [-2.007, 2.833, 0.0], [-8.029, 4.245, 0.0], [-4.015, 4.245, 0.0], [-8.029, 9.911, 0.0], [0.0, 4.245, 0.0], [-8.029, 5.667, 2.007], [-6.022, 7.089, 2.007], [-4.015, 5.667, 2.007], [-2.007, 7.089, 2.007], [4.015, 5.667, 2.007], [-10.037, 7.089, 2.007], [0.0, 5.667, 2.007], [-2.007, 1.422, 2.007], [-6.022, 8.5, 4.015], [-6.022, 2.833, 4.015], [-10.037, 8.5, 4.015], [-2.007, 2.833, 4.015], [-8.029, 4.245, 4.015], [-4.015, 4.245, 4.015], [-8.029, 9.911, 4.015], [0.0, 4.245, 4.015], [-8.029, 5.667, 6.022], [-6.022, 7.089, 6.022], [-4.015, 5.667, 6.022], [-2.007, 7.089, 6.022], [4.015, 5.667, 6.022], [-10.037, 7.089, 6.022], [0.0, 5.667, 6.022], [-2.007, 1.422, 6.022], [0.013, 4.22, 8.017], [-8.036, 4.236, 8.026], [-3.995, 4.287, 8.036], [-8.057, 9.903, 8.038], [-1.984, 8.539, 8.01], [-6.045, 8.506, 8.033], [-2.01, 2.837, 8.037], [-10.038, 8.455, 8.062], [-3.995, 5.821, 9.965], [0.006, 5.673, 9.979], [-8.07, 11.298, 10.064], [-8.006, 5.601, 10.071], [-1.933, 7.143, 10.012], [-6.07, 7.104, 10.046], [-2.014, 1.419, 10.045], [-10.044, 6.985, 10.056], [-3.898, 4.502, 12.016], [-0.022, 4.286, 12.03], [-7.961, 4.088, 12.043], [-1.757, 8.475, 12.068], [-2.022, 2.807, 12.07], [-8.178, 9.883, 12.118], [-6.098, 8.429, 12.116], [-10.186, 8.28, 12.117], [-3.517, 6.049, 13.992], [3.386, 5.779, 14.043], [0.051, 2.557, 14.069], [-5.967, 5.39, 14.104], [-1.04, 6.819, 14.055], [-1.706, 4.348, 14.112], [-10.162, 6.607, 14.139], [-7.632, 7.24, 14.157], [0.799, 5.128, 14.132], [-4.266, 3.501, 14.176], [-6.876, 9.734, 14.235], [-8.448, 4.827, 14.226], [-2.81, 8.541, 14.226], [-2.419, 1.82, 14.235], [-9.415, 9.005, 14.293], [-5.23, 7.832, 14.292], [0.35, 1.125, 16.173], [-2.478, 7.055, 16.138], [-3.17, 4.597, 16.132], [-0.672, 5.347, 16.162], [1.869, 6.021, 16.18], [1.102, 3.594, 16.202], [-4.909, 6.377, 16.21], [-5.688, 3.927, 16.2], [-9.897, 5.072, 16.237], [-7.382, 5.742, 16.232], [-1.382, 2.886, 16.191], [-9.12, 7.506, 16.24], [-3.949, 2.109, 16.191], [-6.66, 8.236, 16.275], [-8.384, 10.013, 16.254], [-4.174, 8.925, 16.256], [-3.878, 7.426, 18.24], [-4.621, 4.925, 18.229], [-1.401, 8.103, 18.208], [-5.606, 9.237, 18.294], [-6.354, 6.744, 18.269], [-7.125, 4.259, 18.27], [-8.114, 8.529, 18.294], [-8.861, 6.042, 18.286], [2.159, 4.597, 18.267], [-10.625, 7.792, 18.238], [-7.356, 11.014, 18.284], [0.387, 6.341, 18.218], [-0.356, 3.884, 18.235], [-1.123, 1.402, 18.223], [-2.138, 5.634, 18.201], [-2.88, 3.151, 18.2], [-5.316, 7.754, 20.306], [-6.075, 5.261, 20.292], [-2.838, 8.443, 20.283], [-7.071, 9.536, 20.334], [-7.812, 7.066, 20.32], [-8.58, 4.577, 20.325], [-9.593, 8.81, 20.309], [-10.328, 6.349, 20.328], [0.682, 4.892, 20.278], [-0.057, 2.417, 20.27], [3.2, 5.623, 20.306], [-1.087, 6.648, 20.25], [-1.841, 4.169, 20.246], [-2.589, 1.703, 20.264], [-3.587, 5.948, 20.256], [-4.346, 3.453, 20.247], [-6.766, 8.066, 22.365], [-7.53, 5.602, 22.347], [-4.288, 8.774, 22.348], [-8.542, 9.826, 22.361], [-9.289, 7.374, 22.369], [-10.039, 4.901, 22.374], [0.977, 3.436, 22.329], [0.223, 0.962, 22.349], [-0.794, 5.184, 22.291], [-1.536, 2.702, 22.303], [1.711, 5.917, 22.324], [-2.566, 6.955, 22.286], [-3.299, 4.474, 22.29], [-4.072, 1.982, 22.295], [-5.037, 6.281, 22.317], [-5.783, 3.783, 22.312]]}}, {"contact_face": "(100)", "contact_strains_percent": [6.5, 0.2], "area_angstrom2": 68.3, "formula": "Al21As45Cu82Ga24", "electron_barrier_eV": 0.8, "hole_barrier_eV": 0.94, "interface_energy_J_per_m2": 1.2, "k_mesh": [6, 2, 1], "largest_force_eV_per_angstrom": 0.037, "relaxation_settled": true, "thickest_mixed_layer_angstrom": 0.0, "contact_atoms": 82, "contact_atoms_over_3.6_angstrom_from_the_semiconductors": 60, "structure_from_the_learned_potential": {"lattice_angstrom": [[0.0, 5.667, 0.0], [-12.044, 0.0, 0.0], [0.605, 1.685, 44.256]], "species": ["Cu", "Cu", "Cu", "Cu", "Cu", "Cu", "Cu", "Cu", "Cu", "Cu", "Cu", "Cu", "Cu", "Cu", "Cu", "Cu", "Cu", "Cu", "Cu", "Cu", "Cu", "Ga", "As", "As", "Ga", "As", "Ga", "Al", "Al", "As", "As", "Al", "As", "As", "As", "As", "Ga", "Ga", "Ga", "Al", "Al", "Al", "As", "As", "As", "Ga", "As", "Ga", "As", "Ga", "As", "Al", "Al", "Al", "As", "As", "As", "Ga", "As", "Ga", "As", "Ga", "As", "Al", "Al", "Al", "As", "As", "As", "Ga", "As", "Ga", "As", "Ga", "As", "Al", "Al", "Al", "As", "As", "As", "Ga", "As", "Ga", "As", "Ga", "As", "As", "As", "As", "Al", "Al", "Al", "Ga", "Ga", "Ga", "As", "As", "As", "As", "Al", "As", "As", "Al", "Al", "Ga", "As", "Ga", "As", "As", "Ga", "Cu", "Cu", "Cu", "Cu", "Cu", "Cu", "Cu", "Cu", "Cu", "Cu", "Cu", "Cu", "Cu", "Cu", "Cu", "Cu", "Cu", "Cu", "Cu", "Cu", "Cu", "Cu", "Cu", "Cu", "Cu", "Cu", "Cu", "Cu", "Cu", "Cu", "Cu", "Cu", "Cu", "Cu", "Cu", "Cu", "Cu", "Cu", "Cu", "Cu", "Cu", "Cu", "Cu", "Cu", "Cu", "Cu", "Cu", "Cu", "Cu", "Cu", "Cu", "Cu", "Cu", "Cu", "Cu", "Cu", "Cu", "Cu", "Cu", "Cu", "Cu"], "cartesian_positions_angstrom": [[-8.191, 3.094, -17.914], [-5.773, 4.287, -17.919], [-6.982, 0.869, -17.92], [-4.565, 2.059, -17.899], [-3.367, 5.456, -17.878], [-2.172, 3.18, -17.858], [-9.427, 5.333, -17.852], [-0.953, 0.917, -17.831], [-10.632, 1.999, -17.833], [-11.802, 4.221, -17.75], [-7.596, 4.775, -16.263], [-2.857, 1.524, -16.195], [-8.72, 1.4, -16.211], [-6.3, 2.619, -16.178], [-11.172, 5.937, -16.145], [-5.227, 5.987, -16.181], [-1.565, 4.862, -16.122], [-3.962, 3.83, -16.152], [-9.983, 3.597, -16.007], [-0.482, 2.584, -15.965], [-8.014, 3.138, -14.458], [-3.783, 5.497, -14.271], [-10.126, 1.515, -14.2], [-6.04, 1.424, -14.094], [-0.182, 5.374, -14.083], [-1.88, 1.514, -14.036], [-8.065, 5.658, -14.045], [-5.967, 2.852, -12.096], [-10.057, 2.801, -12.067], [-3.988, 4.29, -12.111], [-8.041, 4.206, -12.037], [-2.024, 2.841, -11.988], [0.006, 4.21, -11.978], [-6.008, 1.436, -10.078], [-10.03, 1.405, -10.055], [-2.011, 1.409, -10.018], [-4.015, 5.663, -10.056], [-8.014, 5.685, -10.01], [0.002, 5.673, -10.003], [-10.033, 2.826, -8.033], [-6.015, 2.82, -8.035], [-2.014, 2.834, -8.018], [-4.021, 4.242, -8.045], [-8.022, 4.231, -8.033], [-12.04, 4.23, -8.022], [-8.029, 0.0, -6.022], [-10.037, 1.422, -6.022], [-4.015, 0.0, -6.022], [-6.022, 1.422, -6.022], [0.0, 0.0, -6.022], [-2.007, 1.422, -6.022], [-10.037, 2.833, -4.015], [-6.022, 2.833, -4.015], [-2.007, 2.833, -4.015], [-8.029, 4.245, -4.015], [-4.015, 4.245, -4.015], [0.0, 4.245, -4.015], [-8.029, 0.0, -2.007], [-10.037, 1.422, -2.007], [-4.015, 0.0, -2.007], [-6.022, 1.422, -2.007], [0.0, 0.0, -2.007], [-2.007, 1.422, -2.007], [-10.037, 2.833, 0.0], [-6.022, 2.833, 0.0], [-2.007, 2.833, 0.0], [-8.029, 4.245, 0.0], [-4.015, 4.245, 0.0], [0.0, 4.245, 0.0], [-8.029, 0.0, 2.007], [-10.037, 1.422, 2.007], [-4.015, 0.0, 2.007], [-6.022, 1.422, 2.007], [0.0, 0.0, 2.007], [-2.007, 1.422, 2.007], [-10.037, 2.833, 4.015], [-6.022, 2.833, 4.015], [-2.007, 2.833, 4.015], [-8.029, 4.245, 4.015], [-4.015, 4.245, 4.015], [0.0, 4.245, 4.015], [-8.029, 0.0, 6.022], [-10.037, 1.422, 6.022], [-4.015, 0.0, 6.022], [-6.022, 1.422, 6.022], [0.0, 0.0, 6.022], [-2.007, 1.422, 6.022], [-12.044, 4.234, 8.026], [-8.026, 4.234, 8.037], [-4.026, 4.245, 8.048], [-2.018, 2.837, 8.016], [-10.036, 2.827, 8.033], [-6.02, 2.822, 8.033], [-12.05, 5.676, 10.007], [-8.021, 5.687, 10.013], [-4.024, 5.668, 10.058], [-2.018, 1.412, 10.015], [-10.037, 1.409, 10.056], [-6.018, 1.441, 10.077], [-0.007, 4.209, 11.978], [-2.035, 2.839, 11.987], [-8.055, 4.207, 12.041], [-3.998, 4.285, 12.106], [-10.069, 2.802, 12.067], [-5.98, 2.852, 12.096], [-8.076, 5.66, 14.049], [-1.895, 1.511, 14.034], [-0.189, 5.38, 14.079], [-6.043, 1.417, 14.092], [-10.145, 1.528, 14.209], [-3.792, 5.488, 14.264], [-8.013, 3.131, 14.457], [-0.47, 2.568, 15.966], [-9.983, 3.586, 16.005], [-3.958, 3.818, 16.146], [-1.564, 4.847, 16.123], [-5.227, 5.973, 16.181], [-11.175, 5.914, 16.145], [-6.297, 2.612, 16.174], [-8.719, 1.383, 16.202], [-2.858, 1.506, 16.195], [-7.595, 4.766, 16.262], [-11.804, 4.207, 17.752], [-10.632, 1.985, 17.829], [-0.956, 0.904, 17.829], [-9.427, 5.321, 17.846], [-2.173, 3.166, 17.856], [-3.368, 5.441, 17.88], [-4.564, 2.045, 17.898], [-5.77, 4.273, 17.918], [-6.978, 0.858, 17.914], [-8.189, 3.078, 17.907], [-1.544, 4.854, 19.543], [-0.361, 2.582, 19.551], [-11.227, 5.928, 19.522], [-3.949, 3.73, 19.606], [-2.745, 1.46, 19.575], [-7.61, 4.807, 19.589], [-6.378, 2.564, 19.606], [-5.166, 5.984, 19.602], [-10.023, 3.663, 19.557], [-8.84, 1.374, 19.558], [-2.142, 3.159, 21.276], [-0.948, 0.878, 21.267], [-11.803, 4.264, 21.271], [-4.563, 2.018, 21.29], [-3.345, 5.431, 21.286], [-8.22, 3.09, 21.265], [-7.008, 0.846, 21.28], [-5.783, 4.271, 21.289], [-10.619, 1.965, 21.256], [-9.424, 5.359, 21.273], [-2.739, 1.465, 22.979], [-1.54, 4.854, 22.983], [-0.347, 2.57, 22.989], [-5.177, 5.979, 22.972], [-3.954, 3.722, 22.972], [-8.822, 1.395, 22.976], [-7.618, 4.792, 22.976], [-6.403, 2.556, 22.976], [-11.204, 5.958, 22.985], [-10.02, 3.655, 22.983], [-3.344, 5.432, 24.654], [-2.137, 3.16, 24.685], [-0.937, 0.884, 24.715], [-5.775, 4.267, 24.648], [-4.562, 2.02, 24.658], [-9.42, 5.359, 24.687], [-8.238, 3.076, 24.691], [-7.008, 0.84, 24.657], [-11.798, 4.278, 24.703], [-10.621, 1.959, 24.73]]}, "structure_relaxed_in_r2scan": {"lattice_angstrom": [[0.0, 5.667, 0.0], [-12.044, 0.0, 0.0], [0.626, 1.679, 44.291]], "species": ["Cu", "Cu", "Cu", "Cu", "Cu", "Cu", "Cu", "Cu", "Cu", "Cu", "Cu", "Cu", "Cu", "Cu", "Cu", "Cu", "Cu", "Cu", "Cu", "Cu", "Cu", "Ga", "As", "As", "Ga", "As", "Ga", "Al", "Al", "As", "As", "Al", "As", "As", "As", "As", "Ga", "Ga", "Ga", "Al", "Al", "Al", "As", "As", "As", "Ga", "As", "Ga", "As", "Ga", "As", "Al", "Al", "Al", "As", "As", "As", "Ga", "As", "Ga", "As", "Ga", "As", "Al", "Al", "Al", "As", "As", "As", "Ga", "As", "Ga", "As", "Ga", "As", "Al", "Al", "Al", "As", "As", "As", "Ga", "As", "Ga", "As", "Ga", "As", "As", "As", "As", "Al", "Al", "Al", "Ga", "Ga", "Ga", "As", "As", "As", "As", "Al", "As", "As", "Al", "Al", "Ga", "As", "Ga", "As", "As", "Ga", "Cu", "Cu", "Cu", "Cu", "Cu", "Cu", "Cu", "Cu", "Cu", "Cu", "Cu", "Cu", "Cu", "Cu", "Cu", "Cu", "Cu", "Cu", "Cu", "Cu", "Cu", "Cu", "Cu", "Cu", "Cu", "Cu", "Cu", "Cu", "Cu", "Cu", "Cu", "Cu", "Cu", "Cu", "Cu", "Cu", "Cu", "Cu", "Cu", "Cu", "Cu", "Cu", "Cu", "Cu", "Cu", "Cu", "Cu", "Cu", "Cu", "Cu", "Cu", "Cu", "Cu", "Cu", "Cu", "Cu", "Cu", "Cu", "Cu", "Cu", "Cu"], "cartesian_positions_angstrom": [[-8.208, 3.092, -17.914], [-5.793, 4.291, -17.925], [-6.99, 0.876, -17.92], [-4.571, 2.066, -17.894], [-3.369, 5.466, -17.872], [-2.177, 3.185, -17.858], [-9.447, 5.34, -17.868], [-0.967, 0.912, -17.834], [-10.65, 1.988, -17.835], [-11.821, 4.216, -17.764], [-7.62, 4.783, -16.282], [-2.845, 1.532, -16.185], [-8.741, 1.396, -16.219], [-6.304, 2.631, -16.179], [-11.175, 5.92, -16.157], [-5.239, 5.982, -16.185], [-1.574, 4.863, -16.099], [-3.963, 3.832, -16.156], [-10.011, 3.592, -16.027], [-0.487, 2.582, -15.964], [-8.058, 3.158, -14.506], [-3.752, 5.502, -14.284], [-10.117, 1.516, -14.179], [-6.046, 1.429, -14.09], [-0.151, 5.383, -14.074], [-1.851, 1.534, -14.027], [-8.061, 5.651, -14.057], [-5.958, 2.844, -12.094], [-10.045, 2.796, -12.059], [-3.983, 4.299, -12.102], [-8.028, 4.2, -12.021], [-2.017, 2.852, -11.989], [0.016, 4.211, -11.957], [-6.006, 1.434, -10.064], [-10.027, 1.406, -10.038], [-2.009, 1.412, -10.011], [-4.012, 5.667, -10.057], [-8.012, 5.68, -10.019], [0.005, 5.678, -10.005], [-10.029, 2.834, -8.036], [-6.014, 2.826, -8.039], [-2.011, 2.838, -8.023], [-4.016, 4.25, -8.038], [-8.018, 4.242, -8.025], [-12.041, 4.24, -8.016], [-8.029, 0.0, -6.022], [-10.037, 1.422, -6.022], [-4.015, 0.0, -6.022], [-6.022, 1.422, -6.022], [0.0, 0.0, -6.022], [-2.007, 1.422, -6.022], [-10.037, 2.833, -4.015], [-6.022, 2.833, -4.015], [-2.007, 2.833, -4.015], [-8.029, 4.245, -4.015], [-4.015, 4.245, -4.015], [0.0, 4.245, -4.015], [-8.029, 0.0, -2.007], [-10.037, 1.422, -2.007], [-4.015, 0.0, -2.007], [-6.022, 1.422, -2.007], [0.0, 0.0, -2.007], [-2.007, 1.422, -2.007], [-10.037, 2.833, 0.0], [-6.022, 2.833, 0.0], [-2.007, 2.833, 0.0], [-8.029, 4.245, 0.0], [-4.015, 4.245, 0.0], [0.0, 4.245, 0.0], [-8.029, 0.0, 2.007], [-10.037, 1.422, 2.007], [-4.015, 0.0, 2.007], [-6.022, 1.422, 2.007], [0.0, 0.0, 2.007], [-2.007, 1.422, 2.007], [-10.037, 2.833, 4.015], [-6.022, 2.833, 4.015], [-2.007, 2.833, 4.015], [-8.029, 4.245, 4.015], [-4.015, 4.245, 4.015], [0.0, 4.245, 4.015], [-8.029, 0.0, 6.022], [-10.037, 1.422, 6.022], [-4.015, 0.0, 6.022], [-6.022, 1.422, 6.022], [0.0, 0.0, 6.022], [-2.007, 1.422, 6.022], [-12.047, 4.241, 8.015], [-8.024, 4.243, 8.025], [-4.022, 4.253, 8.039], [-2.017, 2.84, 8.022], [-10.035, 2.836, 8.034], [-6.019, 2.829, 8.037], [-12.05, 5.679, 10.003], [-8.023, 5.683, 10.017], [-4.024, 5.673, 10.056], [-2.018, 1.415, 10.01], [-10.038, 1.407, 10.034], [-6.017, 1.438, 10.063], [0.003, 4.214, 11.953], [-2.031, 2.857, 11.986], [-8.048, 4.204, 12.018], [-4.0, 4.299, 12.097], [-10.061, 2.797, 12.053], [-5.978, 2.847, 12.093], [-8.089, 5.65, 14.056], [-1.873, 1.53, 14.016], [-0.169, 5.39, 14.069], [-6.065, 1.422, 14.081], [-10.143, 1.538, 14.184], [-3.767, 5.496, 14.277], [-8.055, 3.146, 14.494], [-0.48, 2.564, 15.952], [-10.01, 3.58, 16.015], [-3.961, 3.82, 16.144], [-1.564, 4.841, 16.101], [-5.235, 5.97, 16.181], [-11.178, 5.9, 16.15], [-6.293, 2.623, 16.167], [-8.737, 1.383, 16.207], [-2.844, 1.525, 16.182], [-7.616, 4.771, 16.268], [-11.818, 4.197, 17.759], [-10.639, 1.975, 17.82], [-0.959, 0.903, 17.822], [-9.44, 5.32, 17.85], [-2.173, 3.171, 17.853], [-3.361, 5.449, 17.865], [-4.562, 2.051, 17.891], [-5.783, 4.274, 17.912], [-6.977, 0.863, 17.904], [-8.198, 3.076, 17.9], [-1.551, 4.858, 19.536], [-0.364, 2.574, 19.549], [-11.226, 5.928, 19.525], [-3.961, 3.736, 19.603], [-2.757, 1.458, 19.572], [-7.609, 4.808, 19.585], [-6.378, 2.562, 19.605], [-5.167, 5.982, 19.59], [-10.023, 3.66, 19.553], [-8.831, 1.376, 19.549], [-2.145, 3.16, 21.272], [-0.95, 0.877, 21.275], [-11.804, 4.26, 21.268], [-4.563, 2.019, 21.293], [-3.345, 5.429, 21.286], [-8.219, 3.093, 21.268], [-7.004, 0.843, 21.277], [-5.79, 4.271, 21.293], [-10.617, 1.961, 21.257], [-9.426, 5.357, 21.28], [-2.737, 1.467, 23.002], [-1.539, 4.85, 23.001], [-0.347, 2.567, 23.005], [-5.172, 5.979, 22.988], [-3.956, 3.723, 22.992], [-8.818, 1.394, 22.99], [-7.617, 4.793, 23.0], [-6.4, 2.552, 22.999], [-11.206, 5.951, 23.012], [-10.018, 3.65, 23.004], [-3.346, 5.432, 24.686], [-2.144, 3.159, 24.714], [-0.938, 0.88, 24.745], [-5.771, 4.263, 24.676], [-4.558, 2.017, 24.688], [-9.412, 5.355, 24.72], [-8.221, 3.079, 24.718], [-7.002, 0.839, 24.683], [-11.794, 4.267, 24.732], [-10.614, 1.954, 24.746]]}}, {"contact_face": "(111)", "contact_strains_percent": [5.7, 3.6], "area_angstrom2": 91.0, "formula": "Al28As60Cu105Ga32", "electron_barrier_eV": 0.8, "hole_barrier_eV": 0.94, "interface_energy_J_per_m2": 1.0, "k_mesh": [4, 2, 1], "largest_force_eV_per_angstrom": 0.031, "relaxation_settled": true, "thickest_mixed_layer_angstrom": 0.0, "contact_atoms": 105, "contact_atoms_over_3.6_angstrom_from_the_semiconductors": 75, "structure_from_the_learned_potential": {"lattice_angstrom": [[4.015, 5.667, 0.0], [-12.044, 5.667, 0.0], [0.238, -2.822, 44.224]], "species": ["Cu", "Cu", "Cu", "Cu", "Cu", "Cu", "Cu", "Cu", "Cu", "Cu", "Cu", "Cu", "Cu", "Cu", "Cu", "Cu", "Cu", "Cu", "Cu", "Cu", "Cu", "Cu", "Cu", "Cu", "Cu", "Cu", "Cu", "Cu", "Cu", "Cu", "As", "As", "As", "As", "Ga", "Ga", "Ga", "Ga", "Al", "Al", "As", "Al", "Al", "As", "As", "As", "As", "As", "As", "As", "Ga", "Ga", "Ga", "Ga", "Al", "Al", "Al", "Al", "As", "As", "As", "As", "Ga", "As", "Ga", "As", "Ga", "As", "Ga", "As", "Al", "Al", "Al", "Al", "As", "As", "As", "As", "Ga", "As", "Ga", "As", "Ga", "As", "Ga", "As", "Al", "Al", "Al", "Al", "As", "As", "As", "As", "Ga", "As", "Ga", "As", "Ga", "As", "Ga", "As", "Al", "Al", "Al", "Al", "As", "As", "As", "As", "Ga", "As", "Ga", "As", "Ga", "As", "Ga", "As", "As", "As", "As", "As", "Al", "Al", "Al", "Al", "Ga", "Ga", "Ga", "Ga", "As", "As", "As", "As", "As", "As", "As", "Al", "As", "Al", "Al", "Al", "Ga", "Ga", "Ga", "Ga", "As", "As", "As", "As", "Cu", "Cu", "Cu", "Cu", "Cu", "Cu", "Cu", "Cu", "Cu", "Cu", "Cu", "Cu", "Cu", "Cu", "Cu", "Cu", "Cu", "Cu", "Cu", "Cu", "Cu", "Cu", "Cu", "Cu", "Cu", "Cu", "Cu", "Cu", "Cu", "Cu", "Cu", "Cu", "Cu", "Cu", "Cu", "Cu", "Cu", "Cu", "Cu", "Cu", "Cu", "Cu", "Cu", "Cu", "Cu", "Cu", "Cu", "Cu", "Cu", "Cu", "Cu", "Cu", "Cu", "Cu", "Cu", "Cu", "Cu", "Cu", "Cu", "Cu", "Cu", "Cu", "Cu", "Cu", "Cu", "Cu", "Cu", "Cu", "Cu", "Cu", "Cu", "Cu", "Cu", "Cu", "Cu"], "cartesian_positions_angstrom": [[-10.563, 6.223, -18.159], [-5.987, 6.632, -18.158], [-6.229, 9.273, -18.146], [-8.118, 5.12, -18.141], [1.219, 3.186, -18.109], [-5.723, 3.988, -18.12], [-8.735, 10.343, -18.104], [-8.381, 7.765, -18.119], [-3.84, 8.15, -18.121], [-3.343, 2.82, -18.1], [0.939, 5.854, -18.098], [-3.572, 5.52, -18.103], [-0.921, 1.689, -18.088], [-1.24, 4.317, -18.082], [-1.442, 6.99, -18.09], [-9.017, 6.315, -16.202], [-7.204, 10.432, -16.191], [0.3, 4.389, -16.155], [-6.822, 7.941, -16.152], [0.596, 1.787, -16.124], [-4.185, 4.128, -16.136], [-4.481, 6.796, -16.143], [-2.299, 8.323, -16.115], [2.487, 5.826, -16.103], [-6.597, 5.226, -16.126], [-4.699, 9.455, -16.091], [-1.827, 2.934, -16.052], [0.064, 7.125, -16.069], [-2.05, 5.52, -16.026], [-9.322, 8.923, -16.01], [-10.006, 7.22, -14.118], [-2.096, 1.543, -14.088], [-5.995, 7.022, -14.092], [-2.013, 7.159, -14.065], [-8.048, 5.485, -14.106], [-8.065, 11.373, -14.083], [-3.934, 5.499, -14.085], [-0.046, 5.587, -14.062], [-6.033, 8.469, -12.084], [-9.998, 8.547, -12.05], [-7.998, 9.946, -12.086], [-2.011, 8.5, -12.016], [-2.0, 2.836, -12.008], [0.007, 4.236, -12.041], [-8.05, 4.207, -12.04], [-4.01, 4.22, -12.023], [-10.024, 7.104, -10.062], [-6.035, 7.084, -10.057], [-1.991, 1.405, -10.032], [-2.004, 7.08, -10.029], [-8.004, 11.332, -10.041], [-8.037, 5.661, -10.035], [0.006, 5.667, -10.024], [-4.022, 5.676, -10.026], [-6.025, 8.491, -8.035], [-10.028, 8.497, -8.032], [-2.005, 2.83, -8.027], [-2.009, 8.5, -8.024], [-8.023, 9.91, -8.036], [-8.035, 4.237, -8.033], [-4.014, 4.24, -8.033], [0.005, 4.236, -8.031], [-8.029, 5.667, -6.022], [-6.022, 7.089, -6.022], [-4.015, 5.667, -6.022], [-2.007, 7.089, -6.022], [4.015, 5.667, -6.022], [-10.037, 7.089, -6.022], [0.0, 5.667, -6.022], [-2.007, 1.422, -6.022], [-6.022, 8.5, -4.015], [-6.022, 2.833, -4.015], [2.007, 2.833, -4.015], [-2.007, 2.833, -4.015], [-8.029, 4.245, -4.015], [-4.015, 4.245, -4.015], [-8.029, 9.911, -4.015], [0.0, 4.245, -4.015], [-8.029, 5.667, -2.007], [-6.022, 7.089, -2.007], [-4.015, 5.667, -2.007], [-2.007, 7.089, -2.007], [4.015, 5.667, -2.007], [-10.037, 7.089, -2.007], [0.0, 5.667, -2.007], [-2.007, 1.422, -2.007], [-6.022, 8.5, 0.0], [-6.022, 2.833, 0.0], [-10.037, 8.5, 0.0], [-2.007, 2.833, 0.0], [-8.029, 4.245, 0.0], [-4.015, 4.245, 0.0], [-8.029, 9.911, 0.0], [0.0, 4.245, 0.0], [-8.029, 5.667, 2.007], [-6.022, 7.089, 2.007], [-4.015, 5.667, 2.007], [-2.007, 7.089, 2.007], [4.015, 5.667, 2.007], [-10.037, 7.089, 2.007], [0.0, 5.667, 2.007], [-2.007, 1.422, 2.007], [-6.022, 8.5, 4.015], [-6.022, 2.833, 4.015], [-10.037, 8.5, 4.015], [-2.007, 2.833, 4.015], [-8.029, 4.245, 4.015], [-4.015, 4.245, 4.015], [-8.029, 9.911, 4.015], [0.0, 4.245, 4.015], [-8.029, 5.667, 6.022], [-6.022, 7.089, 6.022], [-4.015, 5.667, 6.022], [-2.007, 7.089, 6.022], [4.015, 5.667, 6.022], [-10.037, 7.089, 6.022], [0.0, 5.667, 6.022], [-2.007, 1.422, 6.022], [-0.0, 4.237, 8.033], [-4.02, 4.241, 8.035], [-8.039, 4.237, 8.034], [-8.028, 9.91, 8.039], [-2.01, 2.832, 8.024], [-2.014, 8.5, 8.024], [-10.034, 8.497, 8.03], [-6.03, 8.49, 8.034], [-0.005, 5.67, 10.026], [-4.032, 5.677, 10.028], [-8.042, 5.658, 10.036], [-8.015, 11.332, 10.044], [-2.002, 1.406, 10.027], [-2.016, 7.082, 10.034], [-10.03, 7.099, 10.056], [-6.044, 7.086, 10.059], [-4.024, 4.218, 12.024], [-0.004, 4.228, 12.035], [-8.061, 4.209, 12.044], [-2.014, 2.834, 12.002], [-8.014, 9.942, 12.089], [-2.024, 8.495, 12.026], [-10.012, 8.54, 12.042], [-6.045, 8.476, 12.082], [-0.031, 5.554, 14.067], [-8.092, 11.368, 14.082], [-3.949, 5.493, 14.086], [-8.083, 5.516, 14.092], [-2.106, 1.534, 14.074], [-2.005, 7.13, 14.066], [-6.017, 7.032, 14.098], [-10.042, 7.226, 14.118], [-9.419, 8.864, 16.026], [-2.146, 5.477, 16.034], [-0.019, 7.086, 16.066], [-4.807, 9.386, 16.073], [-1.908, 2.886, 16.06], [2.393, 5.776, 16.098], [0.5, 1.737, 16.12], [-6.703, 5.167, 16.129], [-2.395, 8.277, 16.106], [-4.274, 4.08, 16.123], [-6.937, 7.895, 16.147], [-4.57, 6.738, 16.147], [0.213, 4.35, 16.163], [-7.305, 10.392, 16.193], [-9.115, 6.246, 16.2], [-2.522, 1.456, 18.088], [-2.728, 4.124, 18.082], [-0.644, 5.656, 18.091], [-7.302, 3.754, 18.097], [-3.03, 6.784, 18.092], [1.778, 4.458, 18.106], [-4.887, 2.631, 18.097], [-0.39, 2.954, 18.114], [-10.028, 7.511, 18.137], [-7.904, 8.99, 18.127], [-5.18, 5.278, 18.118], [-5.429, 7.943, 18.13], [-0.132, 0.353, 18.138], [-9.757, 4.86, 18.143], [-7.589, 6.418, 18.145], [-1.005, 1.575, 20.13], [-1.234, 4.232, 20.107], [-10.634, 6.105, 20.132], [1.144, 3.09, 20.121], [0.89, 5.724, 20.101], [-8.2, 4.977, 20.113], [-8.496, 7.618, 20.142], [-8.751, 10.261, 20.127], [-5.779, 3.858, 20.102], [-6.056, 6.506, 20.116], [-6.351, 9.136, 20.124], [-3.369, 2.725, 20.095], [-3.635, 5.359, 20.092], [-3.903, 8.018, 20.106], [-1.506, 6.882, 20.1], [0.531, 1.682, 22.121], [0.274, 4.328, 22.125], [-9.095, 6.217, 22.118], [-9.374, 8.861, 22.125], [2.407, 5.838, 22.124], [-6.669, 5.098, 22.102], [-6.948, 7.735, 22.113], [-7.228, 10.372, 22.133], [-4.253, 3.958, 22.098], [-4.519, 6.606, 22.088], [-4.803, 9.248, 22.101], [-1.862, 2.824, 22.116], [-2.119, 5.472, 22.1], [-2.378, 8.12, 22.099], [0.02, 6.977, 22.095], [-9.993, 7.454, 24.118], [1.801, 4.433, 24.124], [-7.557, 6.342, 24.106], [-7.849, 8.957, 24.117], [-0.087, 0.282, 24.129], [-5.13, 5.207, 24.082], [-5.401, 7.845, 24.086], [-9.696, 4.82, 24.105], [-2.727, 4.073, 24.105], [-2.998, 6.719, 24.092], [-7.282, 3.697, 24.085], [-0.346, 2.912, 24.132], [-0.605, 5.576, 24.11], [-4.86, 2.553, 24.098], [-2.493, 1.416, 24.119]]}, "structure_relaxed_in_r2scan": {"lattice_angstrom": [[4.015, 5.667, 0.0], [-12.044, 5.667, 0.0], [0.265, -2.813, 44.182]], "species": ["Cu", "Cu", "Cu", "Cu", "Cu", "Cu", "Cu", "Cu", "Cu", "Cu", "Cu", "Cu", "Cu", "Cu", "Cu", "Cu", "Cu", "Cu", "Cu", "Cu", "Cu", "Cu", "Cu", "Cu", "Cu", "Cu", "Cu", "Cu", "Cu", "Cu", "As", "As", "As", "As", "Ga", "Ga", "Ga", "Ga", "Al", "Al", "As", "Al", "Al", "As", "As", "As", "As", "As", "As", "As", "Ga", "Ga", "Ga", "Ga", "Al", "Al", "Al", "Al", "As", "As", "As", "As", "Ga", "As", "Ga", "As", "Ga", "As", "Ga", "As", "Al", "Al", "Al", "Al", "As", "As", "As", "As", "Ga", "As", "Ga", "As", "Ga", "As", "Ga", "As", "Al", "Al", "Al", "Al", "As", "As", "As", "As", "Ga", "As", "Ga", "As", "Ga", "As", "Ga", "As", "Al", "Al", "Al", "Al", "As", "As", "As", "As", "Ga", "As", "Ga", "As", "Ga", "As", "Ga", "As", "As", "As", "As", "As", "Al", "Al", "Al", "Al", "Ga", "Ga", "Ga", "Ga", "As", "As", "As", "As", "As", "As", "As", "Al", "As", "Al", "Al", "Al", "Ga", "Ga", "Ga", "Ga", "As", "As", "As", "As", "Cu", "Cu", "Cu", "Cu", "Cu", "Cu", "Cu", "Cu", "Cu", "Cu", "Cu", "Cu", "Cu", "Cu", "Cu", "Cu", "Cu", "Cu", "Cu", "Cu", "Cu", "Cu", "Cu", "Cu", "Cu", "Cu", "Cu", "Cu", "Cu", "Cu", "Cu", "Cu", "Cu", "Cu", "Cu", "Cu", "Cu", "Cu", "Cu", "Cu", "Cu", "Cu", "Cu", "Cu", "Cu", "Cu", "Cu", "Cu", "Cu", "Cu", "Cu", "Cu", "Cu", "Cu", "Cu", "Cu", "Cu", "Cu", "Cu", "Cu", "Cu", "Cu", "Cu", "Cu", "Cu", "Cu", "Cu", "Cu", "Cu", "Cu", "Cu", "Cu", "Cu", "Cu", "Cu"], "cartesian_positions_angstrom": [[-10.585, 6.223, -18.13], [-5.999, 6.642, -18.128], [-6.245, 9.267, -18.129], [-8.136, 5.112, -18.13], [1.2, 3.168, -18.088], [-5.732, 3.986, -18.107], [-8.752, 10.338, -18.092], [-8.388, 7.757, -18.096], [-3.841, 8.151, -18.099], [-3.349, 2.81, -18.079], [0.921, 5.843, -18.077], [-3.589, 5.512, -18.082], [-0.946, 1.681, -18.058], [-1.256, 4.321, -18.067], [-1.464, 6.995, -18.06], [-9.029, 6.312, -16.198], [-7.214, 10.424, -16.189], [0.294, 4.377, -16.143], [-6.828, 7.947, -16.128], [0.568, 1.797, -16.098], [-4.187, 4.112, -16.116], [-4.483, 6.81, -16.139], [-2.302, 8.332, -16.086], [2.461, 5.819, -16.094], [-6.603, 5.222, -16.138], [-4.7, 9.451, -16.068], [-1.828, 2.949, -16.02], [0.058, 7.135, -16.07], [-2.064, 5.527, -16.022], [-9.327, 8.922, -16.0], [-9.987, 7.222, -14.124], [-2.08, 1.538, -14.082], [-5.988, 7.01, -14.089], [-1.992, 7.16, -14.051], [-8.043, 5.455, -14.124], [-8.052, 11.354, -14.101], [-3.92, 5.501, -14.094], [-0.036, 5.576, -14.069], [-6.023, 8.472, -12.096], [-9.99, 8.549, -12.064], [-7.988, 9.95, -12.073], [-1.998, 8.513, -12.017], [-1.993, 2.843, -12.015], [0.017, 4.238, -12.028], [-8.042, 4.213, -12.024], [-3.998, 4.233, -12.012], [-10.02, 7.11, -10.063], [-6.031, 7.089, -10.06], [-1.989, 1.409, -10.033], [-1.999, 7.085, -10.029], [-8.0, 11.339, -10.048], [-8.035, 5.668, -10.04], [0.01, 5.671, -10.032], [-4.018, 5.683, -10.033], [-6.024, 8.495, -8.04], [-10.028, 8.502, -8.037], [-2.004, 2.834, -8.032], [-2.007, 8.504, -8.028], [-8.021, 9.922, -8.034], [-8.032, 4.248, -8.031], [-4.012, 4.252, -8.031], [0.006, 4.247, -8.028], [-8.029, 5.667, -6.022], [-6.022, 7.089, -6.022], [-4.015, 5.667, -6.022], [-2.007, 7.089, -6.022], [4.015, 5.667, -6.022], [-10.037, 7.089, -6.022], [0.0, 5.667, -6.022], [-2.007, 1.422, -6.022], [-6.022, 8.5, -4.015], [-6.022, 2.833, -4.015], [2.007, 2.833, -4.015], [-2.007, 2.833, -4.015], [-8.029, 4.245, -4.015], [-4.015, 4.245, -4.015], [-8.029, 9.911, -4.015], [0.0, 4.245, -4.015], [-8.029, 5.667, -2.007], [-6.022, 7.089, -2.007], [-4.015, 5.667, -2.007], [-2.007, 7.089, -2.007], [4.015, 5.667, -2.007], [-10.037, 7.089, -2.007], [0.0, 5.667, -2.007], [-2.007, 1.422, -2.007], [-6.022, 8.5, 0.0], [-6.022, 2.833, 0.0], [-10.037, 8.5, 0.0], [-2.007, 2.833, 0.0], [-8.029, 4.245, 0.0], [-4.015, 4.245, 0.0], [-8.029, 9.911, 0.0], [0.0, 4.245, 0.0], [-8.029, 5.667, 2.007], [-6.022, 7.089, 2.007], [-4.015, 5.667, 2.007], [-2.007, 7.089, 2.007], [4.015, 5.667, 2.007], [-10.037, 7.089, 2.007], [0.0, 5.667, 2.007], [-2.007, 1.422, 2.007], [-6.022, 8.5, 4.015], [-6.022, 2.833, 4.015], [-10.037, 8.5, 4.015], [-2.007, 2.833, 4.015], [-8.029, 4.245, 4.015], [-4.015, 4.245, 4.015], [-8.029, 9.911, 4.015], [0.0, 4.245, 4.015], [-8.029, 5.667, 6.022], [-6.022, 7.089, 6.022], [-4.015, 5.667, 6.022], [-2.007, 7.089, 6.022], [4.015, 5.667, 6.022], [-10.037, 7.089, 6.022], [0.0, 5.667, 6.022], [-2.007, 1.422, 6.022], [-0.003, 4.248, 8.03], [-4.022, 4.252, 8.033], [-8.041, 4.248, 8.032], [-8.03, 9.922, 8.036], [-2.013, 2.833, 8.033], [-2.016, 8.503, 8.03], [-10.037, 8.501, 8.039], [-6.034, 8.495, 8.041], [-0.01, 5.671, 10.036], [-4.039, 5.683, 10.036], [-8.052, 5.664, 10.044], [-8.019, 11.336, 10.054], [-2.008, 1.408, 10.035], [-2.02, 7.085, 10.035], [-10.037, 7.106, 10.064], [-6.051, 7.09, 10.062], [-4.037, 4.231, 12.015], [-0.015, 4.234, 12.031], [-8.076, 4.21, 12.031], [-2.029, 2.842, 12.018], [-8.023, 9.947, 12.083], [-2.032, 8.504, 12.031], [-10.024, 8.543, 12.068], [-6.056, 8.469, 12.102], [-0.055, 5.558, 14.08], [-8.102, 11.362, 14.104], [-3.966, 5.492, 14.101], [-8.105, 5.47, 14.119], [-2.122, 1.534, 14.081], [-2.026, 7.133, 14.058], [-6.039, 7.012, 14.1], [-10.042, 7.226, 14.135], [-9.419, 8.846, 16.037], [-2.135, 5.466, 16.02], [-0.019, 7.081, 16.093], [-4.795, 9.378, 16.068], [-1.911, 2.877, 16.062], [2.378, 5.763, 16.096], [0.49, 1.729, 16.127], [-6.684, 5.148, 16.122], [-2.393, 8.269, 16.1], [-4.274, 4.061, 16.11], [-6.929, 7.899, 16.144], [-4.569, 6.747, 16.154], [0.208, 4.324, 16.151], [-7.31, 10.376, 16.187], [-9.122, 6.235, 16.207], [-2.505, 1.457, 18.081], [-2.73, 4.129, 18.074], [-0.642, 5.652, 18.081], [-7.293, 3.756, 18.095], [-3.013, 6.79, 18.076], [1.77, 4.455, 18.103], [-4.877, 2.628, 18.096], [-0.378, 2.947, 18.115], [-10.02, 7.504, 18.128], [-7.89, 8.991, 18.128], [-5.178, 5.288, 18.109], [-5.422, 7.94, 18.126], [-0.138, 0.346, 18.129], [-9.766, 4.861, 18.137], [-7.578, 6.42, 18.128], [-1.005, 1.571, 20.125], [-1.225, 4.226, 20.093], [-10.64, 6.096, 20.116], [1.145, 3.085, 20.117], [0.893, 5.723, 20.086], [-8.199, 4.986, 20.104], [-8.498, 7.62, 20.131], [-8.749, 10.254, 20.119], [-5.767, 3.861, 20.094], [-6.057, 6.501, 20.106], [-6.342, 9.134, 20.12], [-3.368, 2.733, 20.088], [-3.628, 5.368, 20.08], [-3.901, 8.031, 20.098], [-1.505, 6.878, 20.089], [0.532, 1.682, 22.109], [0.281, 4.332, 22.115], [-9.099, 6.221, 22.099], [-9.373, 8.864, 22.118], [2.407, 5.835, 22.112], [-6.659, 5.094, 22.099], [-6.944, 7.73, 22.094], [-7.22, 10.369, 22.128], [-4.246, 3.971, 22.094], [-4.517, 6.616, 22.068], [-4.8, 9.259, 22.099], [-1.854, 2.823, 22.102], [-2.109, 5.468, 22.092], [-2.364, 8.115, 22.078], [0.02, 6.987, 22.078], [-9.996, 7.453, 24.105], [1.81, 4.429, 24.112], [-7.552, 6.342, 24.085], [-7.841, 8.958, 24.104], [-0.085, 0.285, 24.115], [-5.115, 5.223, 24.07], [-5.404, 7.853, 24.07], [-9.682, 4.822, 24.093], [-2.711, 4.074, 24.097], [-2.985, 6.72, 24.068], [-7.261, 3.698, 24.074], [-0.342, 2.921, 24.117], [-0.594, 5.585, 24.096], [-4.857, 2.564, 24.084], [-2.489, 1.42, 24.102]]}}, {"contact_face": "(100)", "contact_strains_percent": [0.2, -5.3], "area_angstrom2": 91.0, "formula": "Al28As56Cu106Ga28", "electron_barrier_eV": 0.81, "hole_barrier_eV": 0.93, "interface_energy_J_per_m2": 1.25, "k_mesh": [6, 2, 1], "largest_force_eV_per_angstrom": 0.03, "relaxation_settled": true, "thickest_mixed_layer_angstrom": 0.0, "contact_atoms": 106, "contact_atoms_over_3.6_angstrom_from_the_semiconductors": 75, "structure_from_the_learned_potential": {"lattice_angstrom": [[0.0, 5.667, 0.0], [-16.059, 0.0, 0.0], [1.313, -1.172, 41.371]], "species": ["Cu", "Cu", "Cu", "Cu", "Cu", "Cu", "Cu", "Cu", "Cu", "Cu", "Cu", "Cu", "Cu", "Cu", "Cu", "Cu", "Cu", "Cu", "Cu", "Cu", "Cu", "Cu", "Cu", "Cu", "Cu", "Cu", "Cu", "Cu", "Cu", "Cu", "As", "As", "Ga", "Ga", "As", "Ga", "As", "Ga", "Al", "As", "Al", "Al", "As", "As", "Al", "As", "As", "As", "As", "As", "Ga", "Ga", "Ga", "Ga", "Al", "Al", "Al", "Al", "As", "As", "As", "As", "Ga", "As", "Ga", "As", "Ga", "As", "Ga", "As", "Al", "Al", "Al", "Al", "As", "As", "As", "As", "Ga", "As", "Ga", "As", "Ga", "As", "Ga", "As", "Al", "Al", "Al", "Al", "As", "As", "As", "As", "Ga", "As", "Ga", "As", "Ga", "As", "Ga", "As", "Al", "Al", "Al", "Al", "As", "As", "As", "As", "Ga", "As", "Ga", "As", "Ga", "As", "Ga", "As", "As", "As", "As", "As", "Al", "Al", "Al", "Al", "Ga", "Ga", "Ga", "As", "Ga", "As", "As", "As", "As", "As", "Al", "As", "Al", "Al", "As", "Al", "Cu", "Cu", "Cu", "Cu", "Cu", "Cu", "Cu", "Cu", "Cu", "Cu", "Cu", "Cu", "Cu", "Cu", "Cu", "Cu", "Cu", "Cu", "Cu", "Cu", "Cu", "Cu", "Cu", "Cu", "Cu", "Cu", "Cu", "Cu", "Cu", "Cu", "Cu", "Cu", "Cu", "Cu", "Cu", "Cu", "Cu", "Cu", "Cu", "Cu", "Cu", "Cu", "Cu", "Cu", "Cu", "Cu", "Cu", "Cu", "Cu", "Cu", "Cu", "Cu", "Cu", "Cu", "Cu", "Cu", "Cu", "Cu", "Cu", "Cu", "Cu", "Cu", "Cu", "Cu", "Cu", "Cu", "Cu", "Cu", "Cu", "Cu", "Cu", "Cu", "Cu", "Cu", "Cu", "Cu"], "cartesian_positions_angstrom": [[-9.806, 5.132, -18.007], [-2.398, 0.717, -18.036], [-7.632, 0.621, -18.011], [-0.243, 1.866, -18.017], [-8.741, 2.875, -17.974], [-1.299, 4.107, -17.994], [-6.584, 4.022, -17.965], [-3.44, 2.968, -17.983], [-15.206, 5.25, -17.964], [-13.05, 0.677, -17.937], [-10.914, 1.772, -17.943], [-14.142, 2.977, -17.94], [-5.512, 1.79, -17.968], [-4.523, 5.214, -17.964], [-11.959, 4.017, -17.878], [-9.166, 1.145, -16.218], [-8.252, 4.528, -16.205], [-0.856, 5.828, -16.21], [-14.795, 1.324, -16.186], [-2.95, 4.641, -16.198], [-11.312, 5.68, -16.165], [-7.099, 2.374, -16.146], [-1.789, 2.484, -16.151], [-15.72, 3.687, -16.07], [-3.916, 1.29, -16.076], [-6.119, 5.685, -16.051], [-13.517, 4.706, -16.046], [-12.626, 2.347, -15.992], [-10.38, 3.32, -15.968], [-5.006, 3.5, -15.902], [-5.875, 1.651, -14.152], [-2.012, 1.203, -14.16], [-4.139, 5.35, -14.16], [-8.002, 5.808, -14.152], [-10.209, 1.541, -14.122], [-15.828, 5.444, -14.116], [-13.993, 1.507, -13.956], [-12.168, 5.529, -13.952], [-1.997, 2.743, -12.166], [-8.022, 4.319, -12.148], [-10.019, 2.882, -12.058], [-6.036, 2.873, -12.018], [-0.006, 4.188, -12.045], [-3.998, 4.191, -12.034], [-14.051, 2.839, -11.925], [-12.041, 4.223, -11.936], [-2.003, 1.43, -10.082], [-6.028, 1.409, -10.06], [-10.007, 1.444, -10.061], [-14.063, 1.383, -9.989], [-3.997, 5.672, -10.048], [-8.031, 5.655, -10.056], [-0.026, 5.646, -10.036], [-12.021, 5.698, -9.982], [-2.014, 2.823, -8.043], [-6.021, 2.826, -8.039], [-10.024, 2.832, -8.029], [-14.056, 2.838, -8.016], [-4.016, 4.243, -8.044], [-8.024, 4.243, -8.042], [-0.011, 4.234, -8.03], [-12.034, 4.236, -8.016], [-12.044, 0.0, -6.022], [-14.051, 1.422, -6.022], [-8.029, 0.0, -6.022], [-10.037, 1.422, -6.022], [-4.015, 0.0, -6.022], [-6.022, 1.422, -6.022], [0.0, 0.0, -6.022], [-2.007, 1.422, -6.022], [-14.051, 2.833, -4.015], [-10.037, 2.833, -4.015], [-6.022, 2.833, -4.015], [-2.007, 2.833, -4.015], [-12.044, 4.245, -4.015], [-8.029, 4.245, -4.015], [-4.015, 4.245, -4.015], [0.0, 4.245, -4.015], [-12.044, 0.0, -2.007], [-14.051, 1.422, -2.007], [-8.029, 0.0, -2.007], [-10.037, 1.422, -2.007], [-4.015, 0.0, -2.007], [-6.022, 1.422, -2.007], [0.0, 0.0, -2.007], [-2.007, 1.422, -2.007], [-14.051, 2.833, 0.0], [-10.037, 2.833, 0.0], [-6.022, 2.833, 0.0], [-2.007, 2.833, 0.0], [-12.044, 4.245, 0.0], [-8.029, 4.245, 0.0], [-4.015, 4.245, 0.0], [0.0, 4.245, 0.0], [-12.044, 0.0, 2.007], [-14.051, 1.422, 2.007], [-8.029, 0.0, 2.007], [-10.037, 1.422, 2.007], [-4.015, 0.0, 2.007], [-6.022, 1.422, 2.007], [0.0, 0.0, 2.007], [-2.007, 1.422, 2.007], [-14.051, 2.833, 4.015], [-10.037, 2.833, 4.015], [-6.022, 2.833, 4.015], [-2.007, 2.833, 4.015], [-12.044, 4.245, 4.015], [-8.029, 4.245, 4.015], [-4.015, 4.245, 4.015], [0.0, 4.245, 4.015], [-12.044, 0.0, 6.022], [-14.051, 1.422, 6.022], [-8.029, 0.0, 6.022], [-10.037, 1.422, 6.022], [-4.015, 0.0, 6.022], [-6.022, 1.422, 6.022], [0.0, 0.0, 6.022], [-2.007, 1.422, 6.022], [0.0, 4.231, 8.008], [-12.034, 4.207, 8.015], [-4.054, 4.21, 8.01], [-8.015, 4.275, 8.081], [-2.028, 2.853, 8.001], [-14.066, 2.831, 8.025], [-9.993, 2.844, 8.025], [-6.054, 2.794, 8.066], [-12.008, 5.728, 9.904], [-0.056, 5.66, 9.976], [-4.031, 5.626, 9.986], [-2.04, 1.375, 9.952], [-8.03, 5.673, 10.134], [-14.033, 1.41, 10.058], [-10.032, 1.465, 10.068], [-6.007, 1.41, 10.143], [-0.057, 4.122, 11.934], [-3.804, 4.272, 12.059], [-13.945, 2.973, 12.028], [-12.018, 4.587, 12.085], [-2.027, 2.422, 12.12], [-10.236, 2.755, 12.157], [-8.104, 4.205, 12.177], [-5.852, 2.799, 12.18], [-14.978, 0.674, 12.37], [-2.784, 5.806, 13.938], [-11.069, 1.128, 14.035], [-3.727, 2.414, 14.049], [-10.12, 4.529, 14.082], [-13.196, 5.686, 14.071], [-7.989, 5.725, 14.105], [-12.277, 3.255, 14.125], [-0.637, 1.239, 14.098], [-4.89, 4.678, 14.167], [-15.426, 4.673, 14.178], [-5.873, 1.276, 14.18], [-1.517, 3.588, 14.188], [-9.036, 2.278, 14.234], [-6.959, 3.46, 14.255], [-14.455, 2.19, 14.252], [-2.157, 1.811, 15.927], [-11.691, 5.102, 15.979], [-13.843, 3.985, 15.974], [-3.193, 4.091, 15.964], [-9.585, 0.587, 16.01], [-4.267, 0.666, 15.974], [-1.075, 5.234, 15.974], [-12.758, 1.673, 15.994], [-10.668, 2.852, 16.013], [-14.936, 0.579, 16.011], [-5.316, 2.932, 16.009], [-6.412, 5.183, 16.022], [-7.466, 1.744, 16.041], [-16.027, 2.914, 16.015], [-8.561, 4.024, 16.056], [-11.185, 1.16, 17.871], [-10.139, 4.573, 17.896], [-9.071, 2.309, 17.887], [-13.316, 5.69, 17.846], [-12.261, 3.425, 17.857], [-0.513, 1.221, 17.814], [-15.485, 4.596, 17.834], [-14.4, 2.305, 17.83], [-2.657, 5.767, 17.823], [-1.588, 3.494, 17.818], [-5.854, 1.201, 17.859], [-4.786, 4.614, 17.843], [-3.718, 2.353, 17.821], [-7.999, 5.717, 17.887], [-6.93, 3.455, 17.867], [-11.739, 5.146, 19.73], [-10.67, 2.877, 19.734], [-9.599, 0.608, 19.741], [-13.876, 4.023, 19.692], [-12.805, 1.75, 19.705], [-1.04, 5.185, 19.665], [-16.027, 2.913, 19.669], [-14.951, 0.635, 19.679], [-3.178, 4.045, 19.666], [-2.113, 1.787, 19.665], [-6.381, 5.147, 19.704], [-5.308, 2.89, 19.684], [-4.246, 0.637, 19.681], [-8.526, 4.005, 19.731], [-7.453, 1.741, 19.72], [-12.272, 3.46, 21.59], [-11.211, 1.193, 21.586], [-10.137, 4.57, 21.586], [-14.421, 2.356, 21.534], [-13.349, 5.74, 21.555], [-1.59, 3.491, 21.519], [-0.517, 1.234, 21.509], [-15.5, 4.619, 21.526], [-3.703, 2.334, 21.528], [-2.65, 5.75, 21.505], [-6.891, 3.419, 21.542], [-5.822, 1.17, 21.541], [-4.76, 4.577, 21.525], [-9.058, 2.295, 21.576], [-7.98, 5.693, 21.564]]}, "structure_relaxed_in_r2scan": {"lattice_angstrom": [[0.0, 5.667, 0.0], [-16.059, 0.0, 0.0], [1.307, -1.19, 41.425]], "species": ["Cu", "Cu", "Cu", "Cu", "Cu", "Cu", "Cu", "Cu", "Cu", "Cu", "Cu", "Cu", "Cu", "Cu", "Cu", "Cu", "Cu", "Cu", "Cu", "Cu", "Cu", "Cu", "Cu", "Cu", "Cu", "Cu", "Cu", "Cu", "Cu", "Cu", "As", "As", "Ga", "Ga", "As", "Ga", "As", "Ga", "Al", "As", "Al", "Al", "As", "As", "Al", "As", "As", "As", "As", "As", "Ga", "Ga", "Ga", "Ga", "Al", "Al", "Al", "Al", "As", "As", "As", "As", "Ga", "As", "Ga", "As", "Ga", "As", "Ga", "As", "Al", "Al", "Al", "Al", "As", "As", "As", "As", "Ga", "As", "Ga", "As", "Ga", "As", "Ga", "As", "Al", "Al", "Al", "Al", "As", "As", "As", "As", "Ga", "As", "Ga", "As", "Ga", "As", "Ga", "As", "Al", "Al", "Al", "Al", "As", "As", "As", "As", "Ga", "As", "Ga", "As", "Ga", "As", "Ga", "As", "As", "As", "As", "As", "Al", "Al", "Al", "Al", "Ga", "Ga", "Ga", "As", "Ga", "As", "As", "As", "As", "As", "Al", "As", "Al", "Al", "As", "Al", "Cu", "Cu", "Cu", "Cu", "Cu", "Cu", "Cu", "Cu", "Cu", "Cu", "Cu", "Cu", "Cu", "Cu", "Cu", "Cu", "Cu", "Cu", "Cu", "Cu", "Cu", "Cu", "Cu", "Cu", "Cu", "Cu", "Cu", "Cu", "Cu", "Cu", "Cu", "Cu", "Cu", "Cu", "Cu", "Cu", "Cu", "Cu", "Cu", "Cu", "Cu", "Cu", "Cu", "Cu", "Cu", "Cu", "Cu", "Cu", "Cu", "Cu", "Cu", "Cu", "Cu", "Cu", "Cu", "Cu", "Cu", "Cu", "Cu", "Cu", "Cu", "Cu", "Cu", "Cu", "Cu", "Cu", "Cu", "Cu", "Cu", "Cu", "Cu", "Cu", "Cu", "Cu", "Cu", "Cu"], "cartesian_positions_angstrom": [[-9.805, 5.127, -18.013], [-2.401, 0.72, -18.028], [-7.627, 0.629, -18.01], [-0.239, 1.878, -18.023], [-8.737, 2.872, -17.982], [-1.308, 4.12, -18.007], [-6.586, 4.026, -17.975], [-3.438, 2.97, -17.984], [-15.2, 5.269, -17.967], [-13.051, 0.693, -17.934], [-10.908, 1.758, -17.943], [-14.137, 2.986, -17.951], [-5.509, 1.799, -17.96], [-4.526, 5.223, -17.968], [-11.964, 4.006, -17.894], [-9.17, 1.146, -16.213], [-8.248, 4.525, -16.2], [-0.853, 5.833, -16.213], [-14.796, 1.346, -16.174], [-2.946, 4.643, -16.185], [-11.315, 5.654, -16.176], [-7.095, 2.385, -16.125], [-1.786, 2.496, -16.137], [-15.726, 3.691, -16.074], [-3.913, 1.301, -16.077], [-6.111, 5.682, -16.056], [-13.521, 4.701, -16.032], [-12.613, 2.347, -15.972], [-10.372, 3.316, -15.98], [-4.998, 3.505, -15.897], [-5.89, 1.645, -14.13], [-2.021, 1.185, -14.151], [-4.168, 5.348, -14.152], [-8.009, 5.819, -14.146], [-10.223, 1.55, -14.109], [-15.796, 5.413, -14.132], [-13.992, 1.499, -13.939], [-12.168, 5.516, -13.963], [-2.005, 2.742, -12.176], [-8.028, 4.322, -12.127], [-10.02, 2.881, -12.053], [-6.041, 2.874, -12.015], [-0.014, 4.194, -12.027], [-4.003, 4.196, -12.014], [-14.055, 2.846, -11.932], [-12.043, 4.224, -11.922], [-2.006, 1.434, -10.075], [-6.029, 1.41, -10.049], [-10.012, 1.445, -10.049], [-14.065, 1.387, -9.987], [-3.997, 5.676, -10.049], [-8.034, 5.663, -10.057], [-0.029, 5.653, -10.041], [-12.024, 5.702, -9.989], [-2.013, 2.83, -8.044], [-6.02, 2.83, -8.039], [-10.024, 2.838, -8.029], [-14.057, 2.841, -8.019], [-4.016, 4.252, -8.037], [-8.023, 4.251, -8.038], [-0.01, 4.244, -8.026], [-12.036, 4.244, -8.013], [-12.044, 0.0, -6.022], [-14.051, 1.422, -6.022], [-8.029, 0.0, -6.022], [-10.037, 1.422, -6.022], [-4.015, 0.0, -6.022], [-6.022, 1.422, -6.022], [0.0, 0.0, -6.022], [-2.007, 1.422, -6.022], [-14.051, 2.833, -4.015], [-10.037, 2.833, -4.015], [-6.022, 2.833, -4.015], [-2.007, 2.833, -4.015], [-12.044, 4.245, -4.015], [-8.029, 4.245, -4.015], [-4.015, 4.245, -4.015], [0.0, 4.245, -4.015], [-12.044, 0.0, -2.007], [-14.051, 1.422, -2.007], [-8.029, 0.0, -2.007], [-10.037, 1.422, -2.007], [-4.015, 0.0, -2.007], [-6.022, 1.422, -2.007], [0.0, 0.0, -2.007], [-2.007, 1.422, -2.007], [-14.051, 2.833, 0.0], [-10.037, 2.833, 0.0], [-6.022, 2.833, 0.0], [-2.007, 2.833, 0.0], [-12.044, 4.245, 0.0], [-8.029, 4.245, 0.0], [-4.015, 4.245, 0.0], [0.0, 4.245, 0.0], [-12.044, 0.0, 2.007], [-14.051, 1.422, 2.007], [-8.029, 0.0, 2.007], [-10.037, 1.422, 2.007], [-4.015, 0.0, 2.007], [-6.022, 1.422, 2.007], [0.0, 0.0, 2.007], [-2.007, 1.422, 2.007], [-14.051, 2.833, 4.015], [-10.037, 2.833, 4.015], [-6.022, 2.833, 4.015], [-2.007, 2.833, 4.015], [-12.044, 4.245, 4.015], [-8.029, 4.245, 4.015], [-4.015, 4.245, 4.015], [0.0, 4.245, 4.015], [-12.044, 0.0, 6.022], [-14.051, 1.422, 6.022], [-8.029, 0.0, 6.022], [-10.037, 1.422, 6.022], [-4.015, 0.0, 6.022], [-6.022, 1.422, 6.022], [0.0, 0.0, 6.022], [-2.007, 1.422, 6.022], [0.007, 4.239, 7.996], [-12.03, 4.221, 8.001], [-4.043, 4.222, 8.0], [-8.01, 4.285, 8.069], [-2.019, 2.86, 8.003], [-14.058, 2.842, 8.018], [-9.994, 2.853, 8.029], [-6.043, 2.807, 8.065], [-12.002, 5.737, 9.904], [-0.036, 5.662, 9.975], [-4.024, 5.639, 9.986], [-2.029, 1.377, 9.932], [-8.016, 5.684, 10.134], [-14.026, 1.428, 10.035], [-10.022, 1.468, 10.05], [-5.994, 1.432, 10.126], [-0.038, 4.12, 11.912], [-3.768, 4.274, 12.03], [-13.932, 2.963, 12.022], [-12.002, 4.557, 12.051], [-1.99, 2.431, 12.107], [-10.206, 2.774, 12.131], [-8.079, 4.215, 12.141], [-5.834, 2.822, 12.178], [-15.002, 0.682, 12.365], [-2.782, 5.804, 13.917], [-11.08, 1.139, 14.036], [-3.742, 2.399, 14.048], [-10.132, 4.533, 14.08], [-13.212, 5.689, 14.046], [-7.996, 5.713, 14.092], [-12.285, 3.27, 14.121], [-0.641, 1.24, 14.075], [-4.892, 4.679, 14.131], [-15.446, 4.671, 14.173], [-5.884, 1.267, 14.162], [-1.542, 3.577, 14.195], [-9.039, 2.267, 14.223], [-6.962, 3.452, 14.251], [-14.452, 2.194, 14.243], [-2.159, 1.801, 15.93], [-11.699, 5.11, 15.971], [-13.85, 3.991, 15.974], [-3.2, 4.095, 15.957], [-9.588, 0.571, 16.0], [-4.274, 0.665, 15.961], [-1.081, 5.219, 15.974], [-12.769, 1.678, 15.996], [-10.672, 2.851, 16.007], [-14.952, 0.585, 16.004], [-5.313, 2.935, 16.007], [-6.411, 5.181, 16.016], [-7.475, 1.74, 16.035], [-16.036, 2.914, 16.015], [-8.562, 4.006, 16.046], [-11.19, 1.158, 17.877], [-10.14, 4.566, 17.892], [-9.076, 2.297, 17.892], [-13.325, 5.696, 17.856], [-12.265, 3.427, 17.866], [-0.519, 1.216, 17.826], [-15.488, 4.597, 17.848], [-14.404, 2.306, 17.842], [-2.664, 5.763, 17.832], [-1.594, 3.488, 17.831], [-5.859, 1.203, 17.864], [-4.79, 4.613, 17.846], [-3.72, 2.346, 17.822], [-7.998, 5.71, 17.892], [-6.93, 3.449, 17.875], [-11.742, 5.143, 19.752], [-10.673, 2.874, 19.759], [-9.602, 0.599, 19.756], [-13.879, 4.018, 19.709], [-12.803, 1.747, 19.736], [-1.048, 5.183, 19.679], [-16.038, 2.908, 19.689], [-14.954, 0.637, 19.699], [-3.187, 4.045, 19.688], [-2.122, 1.783, 19.69], [-6.38, 5.139, 19.717], [-5.305, 2.879, 19.704], [-4.249, 0.631, 19.701], [-8.528, 4.0, 19.742], [-7.455, 1.734, 19.742], [-12.278, 3.457, 21.627], [-11.207, 1.179, 21.62], [-10.136, 4.557, 21.615], [-14.432, 2.357, 21.569], [-13.358, 5.736, 21.583], [-1.596, 3.486, 21.55], [-0.522, 1.22, 21.542], [-15.506, 4.614, 21.557], [-3.706, 2.328, 21.566], [-2.652, 5.741, 21.547], [-6.893, 3.414, 21.571], [-5.827, 1.159, 21.574], [-4.769, 4.574, 21.561], [-9.055, 2.284, 21.608], [-7.981, 5.679, 21.592]]}}], "run_times": ["structure search with the learned potential PET-MAD, 8 runs (147 to 225 atoms): 894 to 1,327 s each on 16 vCPUs (AMD EPYC, Intel Xeon).", "r²SCAN relaxation in our DFT code, 3 runs (216 to 225 atoms): 329 to 426 s each on 60 vCPUs (AMD EPYC).", "r²SCAN single point in our DFT code (216 atoms): 1,137 s on 60 vCPUs (AMD EPYC).", "r²SCAN relaxation in our DFT code (172 atoms): 264 s on 16 vCPUs (AMD EPYC).", "r²SCAN single point in our DFT code, 3 runs (172 to 225 atoms): 288 to 312 s each on 60 vCPUs (AMD EPYC)."]}